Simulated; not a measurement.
{"property": "binding of a point defect to a dislocation", "host": "CdTe", "host_structure": "zinc-blende", "dislocation": "30° Shockley partial", "burgers_vector": "1/6⟨112⟩, 2.68 Å long", "line": "⟨110⟩", "glide_plane": "{111}", "core": "Te core", "form": "another bonding, which relaxed from the start 'glide set, with its core atoms paired along the line'", "defect": "interstitial Cu", "series": ["Interstitials at the 30° Shockley partial (Te core) in CdTe, by defect", "Interstitial Cu at the dislocations of CdTe, by dislocation"], "definition": "The defect's energy in the perfect crystal less that at its best place found at the core, each over the same cell without it, so that a positive value means attraction. The defect is defined by the atoms added and removed, and may take any shape. The main value has the Fermi level 57% of the way up each method's own gap, which is about as near to the middle as the clean cores stay neutral in HSE06, and on each side the charge that HSE06 makes stable there, among those found. The cores' own bands keep their filling.", "cell": "A periodic cell of 576 atoms, 18.5 Å long along the line, has two straight dislocations of opposite sign, joined by a ribbon of intrinsic stacking fault. Each lies 22 Å from the nearest other, and the cell was strained to cancel its mean stress, except along the line. The two cores are chemically unlike, and can carry opposite charges, which shifts each one's electrostatic potential. One dislocation takes the defect.", "method": "Plane-wave PAW DFT in our DFT code, at 0 K, with no vibrations or spin–orbit coupling. Every run has a cutoff of 330 eV (the middle of its fade, and below the program's default for many elements), with our DFT code's larger frozen core for Cd and Te, and Gaussian smearing of 0.01 eV. r²SCAN relaxed the structures, at its own lattice. The values in HSE06 and a dielectric-dependent r²SCAN hybrid (13.3% exact exchange, which is 1/ε∞ in r²SCAN) are single points on those. Each supercell's energy follows our DFT code's search for lower electronic states, magnetic ones included. The reference is a perfect supercell of 576 atoms with the same length along the line. Forces are under 0.02 eV/Å, at the k-point (¼, ¼, ¼). Charged cells have Kumagai and Oba's correction, with r²SCAN's static permittivity (a mean of 10.7), and the two cells are aligned by the potential at the atoms farthest from the cores. A charge counts only where our own test finds its carriers bound to the defect, and not spread through the cell or along a core. A carrier that only a hybrid's own relaxation would trap is missed.", "search": "At the core the learned potential PET-MAD made 96 relaxations, from unlike hollows and other places and from random leaps. At each charge of the main search another learned potential relaxed 76 starts. In 104 more in all, the interstitial had changed places with a near atom. DFT relaxed 16 structures: the lowest of those, and at other charges its own lowest. The perfect crystal was searched likewise, with 10 in DFT.", "known_errors": "This kind of calculation missed its small check against measurements. In Si, r²SCAN binds neutral O 44% and neutral B 90% more strongly than measured, and neutral Au 53% more weakly, though measurements average over sites. A weaker check of sites, mostly against images of nitride alloys, passed with 9 of 10: in eight cases in GaN, AlN and diamond (four from one experiment) r²SCAN puts the solute on the observed side of the core, as its size alone would, and in GaN it picks the dislocation that gathers more Al, but not the one that gathers more Mg. Binding energies in other hosts, and the charge levels, are unchecked. In 15 repeats, a cell with 1.8 times the atoms changed r²SCAN's binding by 0.025 eV (3%) on average, and by up to 0.08 eV (20%) for a charged dopant in GaAs. In 5, a longer line changed it by 0.016 eV (1%) on average. In 29 random cases, two searches from different seeds, one twice as wide and neither with exchanges of atoms, gave main values within 0.05 eV in 25. For a vacancy and an interstitial in SiC they differed by 0.6 and 0.7 eV (19 and 66%). In 6 cases the energy at some charge differed by over 0.1 eV, so the other charges and the levels are less sure. On 67 bindings in 14 semiconductors, r²SCAN in VASP differed by 0.024 eV (2%) on average, and at most by 0.18 eV (43%), for Cu in InP. That leaves out five in which VASP ended in another spin state, and those in which it gave no value. In 58 tests of r²SCAN, PBEsol and RPBE on small cells, these settings gave forces within 0.5% of those at 600 eV with the default cores.", "doubts": ["A charged defect's binding here includes the electrostatic potential of a charged line, which depends on the distance to the other core, and in a real crystal on its screening."], "charge": {"at_the_core": 1, "in_the_perfect_crystal": 1}, "binding_energy_eV": {"r²SCAN": 1.2, "HSE06": 1.23, "dielectric-dependent r²SCAN hybrid": 1.25}, "agreement": "All find attraction. They span 0.05 eV, or 4% of their mean size.", "by_charge": {"+3": {"r²SCAN at the core": "2 Te + 1 Cd at 2.45–2.85 Å, 0.0 μB, but not stable while the clean core is neutral, so the core itself may hold these carriers", "r²SCAN in the perfect crystal": "leaves holes in a band"}, "+2": {"r²SCAN at the core": "2 Te + 1 Cd at 2.44–2.85 Å, 1.0 μB, but not stable while the clean core is neutral, so the core itself may hold these carriers", "r²SCAN in the perfect crystal": "not calculated"}, "+1": {"r²SCAN at the core": "2 Te + 1 Cd at 2.44–2.81 Å, 0.0 μB", "r²SCAN in the perfect crystal": "3 Te + 3 Cd at 2.64–2.92 Å, 0.0 μB", "binding_eV": {"r²SCAN": 1.2, "HSE06": 1.23}}, "0": {"r²SCAN at the core": "leaves electrons in a band", "r²SCAN in the perfect crystal": "leaves electrons in a band"}, "−1": {"r²SCAN at the core": "not calculated", "r²SCAN in the perfect crystal": "leaves electrons in a band"}}, "charge_levels": {"about": "Transitions between the charges that count, in eV above the perfect crystal's valence edge, so with no shallow, hydrogen-like ones. HSE06 has only the charges that r²SCAN makes stable, or nearly so, in or near its gap, at the core or in the crystal. The core's are given only within the window in which the clean core stays neutral, as judged by the clean array's bands and by opening or forming a bond to trap two carriers, with like trials of one. Here it's narrowed by a deeper trap, which separate runs found by relaxing a guest's charged form without the guest.", "r²SCAN": {"crystal's_gap": 1.17, "in_the_perfect_crystal": "none found", "window": [0.55, 1.12], "at_the_core": "none found", "binding_eV_with_the_Fermi_level_at_the_window's_ends": [1.2, 1.2]}, "HSE06": {"crystal's_gap": 1.52, "in_the_perfect_crystal": "none found", "window": [0.86, 1.46], "at_the_core": "none found", "binding_eV_with_the_Fermi_level_at_the_window's_ends": [1.23, 1.23]}}, "by_place": {"about": "r²SCAN's binding at each unlike place that it relaxed, with the charge +1 there and in the perfect crystal.", "columns": ["x from the core's middle (Å)", "y", "the clean site's volume (% over the crystal's)", "nearest atoms", "binding (eV)"], "rows": [[1.6, -0.6, -0.2, "2 Te + 1 Cd at 2.44–2.81 Å", 1.2], [-2.0, -0.5, -0.4, "2 Te + 1 Cd at 2.44–2.81 Å", 1.18], [-0.8, 0.6, 2.1, "4 Te + 1 Cd at 2.59–2.83 Å", 1.01], [0.6, -0.3, 1.6, "3 Te + 1 Cd at 2.50–2.71 Å", 0.96]]}, "structures_in_r²SCAN": {"about": "Of the main states. Atoms are given in Å from the guest, with z along the line, and at the core y normal to {111}. The crystal's nearest neighbours are 2.84 Å apart. An interstitial's clean site is the six nearest atoms of the clean cell. A Löwdin charge depends on its basis, and suits only a comparison of the two places.", "clean_core": {"period_ang": 9.27, "in_9.27_ang_of_line": {"rings_of_3_4_5_or_7_atoms": {"4": 1}, "atoms_without_their_four_usual_neighbours": {"Te bonded to 3 Cd": 2}}, "shortest_and_longest_bonds_ang": {"Cd–Te": [2.76, 2.94]}, "least_and_greatest_bond_angle_deg": [84, 134]}, "at_the_core": {"ang_from_the_core's_middle": 1.7, "side": "level with its middle", "clean_site's_Voronoi_volume_percent_over_the_crystal's": -0.2, "electron's_potential_energy_at_the_clean_site_over_the_far_atoms'_eV": 0.5, "nearest_atoms": "2 Te + 1 Cd at 2.44–2.81 Å", "host_atoms_that_moved_over_0.3_bonds": 1, "Lowdin_charge_e": 0.4, "moment_added_to_the_cell_muB": 0.0, "charge_correction_eV": 0.06, "atoms": ["Cu 0.00 0.00 0.00", "Te 0.10 0.06 -2.44", "Te 0.13 0.03 2.45", "Cd -2.28 1.17 -1.16", "Cd 0.22 -2.70 -1.80", "Cd 2.70 1.14 -2.28", "Cd 2.72 1.13 2.38", "Te -3.68 0.20 1.09", "Cd 0.22 -2.75 2.85", "Te 1.55 -3.67 0.48", "Te 4.04 0.18 0.04", "Cd -2.34 1.06 3.53", "Te -1.85 3.96 -0.76", "Te -2.45 -3.62 -1.49", "Cd -3.74 -2.62 0.86", "Cd 0.89 4.79 -0.47", "Te 2.33 3.92 1.89", "Cd 4.18 -2.66 0.25", "Te -3.70 0.21 -3.49"]}, "in_the_perfect_crystal": {"nearest_atoms": "3 Te + 3 Cd at 2.64–2.92 Å", "host_atoms_that_moved_over_0.3_bonds": 0, "Lowdin_charge_e": 0.5, "moment_added_to_the_cell_muB": 0.0, "charge_correction_eV": 0.06, "atoms": ["Cu 0.00 0.00 0.00", "Te 2.12 1.30 -0.90", "Te -0.52 -2.43 -0.90", "Te -1.84 1.30 1.38", "Cd 2.26 -1.60 -0.90", "Cd 0.87 2.34 1.51", "Cd -1.92 -1.60 1.51", "Te -1.88 1.33 -3.24", "Cd 0.79 2.28 -3.26", "Cd -1.89 -1.51 -3.26", "Cd -3.23 2.28 -0.95", "Te 2.18 1.31 3.77", "Te -0.51 -2.49 3.77", "Te 3.52 -2.49 1.45", "Cd 2.17 -1.54 3.76"]}}, "run_times": ["r²SCAN relaxation of the host alone in the dipole's cell, with a search for lower electronic states, in our DFT code (576 atoms): 81 s on one H200.", "a search of a defect's sites and shapes, with the learned potential PET-MAD, 2 runs (576 atoms): 210 to 333 s each on 16 vCPUs (AMD EPYC).", "r²SCAN relaxation of the defect in the dipole's cell, with a search for lower electronic states, in our DFT code, 16 runs (577 atoms): 83 to 580 s each on one H100.", "relaxations with a learned potential, and not DFT, 12 runs (577 atoms): 6 to 16 s each on one shared H100.", "r²SCAN relaxation of the host after the guest has left, in the dipole's cell, with a search for lower electronic states, in our DFT code, 7 runs (576 atoms): 91 to 120 s each on one H100.", "HSE06 single point of the defect in the dipole's cell, with a search for lower electronic states, in our DFT code, 3 runs (577 atoms): 206 to 218 s each on one H100.", "HSE06 single point of the host alone in the dipole's cell, with a search for lower electronic states, in our DFT code (576 atoms): 143 s on one H200.", "r²SCAN relaxation of carriers that the clean core traps, in the dipole's cell, with a search for lower electronic states, in our DFT code, 7 runs (576 atoms): 87 to 180 s each on one H100.", "HSE06 single point of carriers that the clean core traps, in the dipole's cell, with a search for lower electronic states, in our DFT code, 3 runs (576 atoms): 159 to 165 s each on one H100.", "dielectric-dependent r²SCAN hybrid single point of the defect in the dipole's cell, with a search for lower electronic states, in our DFT code (577 atoms): 258 s on one H100.", "dielectric-dependent r²SCAN hybrid single point of the host alone in the dipole's cell, with a search for lower electronic states, in our DFT code (576 atoms): 204 s on one H200.", "r²SCAN relaxation of the host alone in the perfect supercell, with a search for lower electronic states, in our DFT code (576 atoms): 61 s on one H100.", "r²SCAN relaxation of the defect in the perfect supercell, with a search for lower electronic states, in our DFT code, 10 runs (577 atoms): 89 to 117 s each on one H100.", "HSE06 single point of the defect in the perfect supercell, with a search for lower electronic states, in our DFT code (577 atoms): 203 s on one H100.", "HSE06 single point of the host alone in the perfect supercell, with a search for lower electronic states, in our DFT code (576 atoms): 135 s on one H200.", "dielectric-dependent r²SCAN hybrid single point of the defect in the perfect supercell, with a search for lower electronic states, in our DFT code (577 atoms): 257 s on one H100.", "dielectric-dependent r²SCAN hybrid single point of the host alone in the perfect supercell, with a search for lower electronic states, in our DFT code (576 atoms): 201 s on one H200."]}